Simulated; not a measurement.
{"formula": "LaFe2SnO6", "space_group": "P1", "property": "lattice thermal conductivity", "of": {"temperature_K": 600}, "method": {"name": "the phonons' Boltzmann equation with three-phonon, four-phonon and isotope scattering but none by spins, and wave-like tunnelling between branches, on forces from r²SCAN+U", "program": "The DFT code, phono3py 4.13 and FourPhonon 1.3, with our own scripts for the force constants", "known_error": "In our test of r²SCAN near 300 K on 7 crystals with such strongly damped phonons, it was typically a factor of 1.4 from the measured value, and mostly too low. None of those was a metal or a magnet, or held hydrogen."}, "notes": ["The crystal is taken as perfectly ordered, and any mixing of its elements on one kind of site, as in a solid solution, would usually lower the conductivity, and greatly if their masses differ widely.", "The conductivity is a mean over directions, for the perfect lattice as it is at 0 K, whether or not that survives to this temperature.", "The force constants were fitted to the forces in 296 randomly displaced supercells, with Born charges found by perturbation theory with PBEsol+U, on the crystal as relaxed in that, with a U of 3.5 eV on Fe.", "The forces are those of the ferrimagnetic state that was calculated, at 0 K. Heat that the spins carry is left out, and so is their scattering of phonons. That scattering would lower the lattice's part, above all where the spins are disordered. In our test at 300 K, MnF₂, MnO and MnTe, and NiO and Fe₂O₃ with a U, came out at 0.7 to 1.4 times their measured conductivities, but Cr₂O₃ at 3.4 times.", "The strongest bonds set the cubic forces' share, which says little of a loosely held atom.", "The carriers' medians are weighted by the heat that each mode carries, and that of the free path needn't be the product of the other two. These medians follow whichever modes still carry the heat, so more scattering can raise them.", "Branches are counted from the lowest at each wavevector.", "The phonons' mesh has 1,089 wavevectors, and a listed mode's share of the heat is that of all its equivalent wavevectors together. The modes nearest Γ also stand for the longer waves that the mesh misses, so their shares, and those of the lowest frequencies, depend on the mesh.", "Tunnelling between branches is in the conductivity, and is left out of the shares of the heat and of the medians.", "An element's sites are numbered in the order in which the structure lists them.", "The heat capacity and the diffusivity too are the vibrations' alone.", "Wavevectors q are in the reciprocal axes of the conventional cell.", "The values leave out spin–orbit coupling.", "The remaining notes are on the crystal's structure and ground state.", "In our tests on oxides, the gap in r²SCAN with a U missed measured ones by 0.5 eV on average, and was about as often too wide as too narrow.", "r²SCAN+U can choose the wrong magnetic order, or give one to a crystal that really has none."], "caution": "Some of these results are doubtful; see the notes after them.", "values": {"conductivity_W_per_m_K": 2.4, "conductivity_by_axis_W_per_m_K": {"a": 2.6, "b": 2.5, "c": 2.2}, "principal_conductivities_W_per_m_K": [2.1, 2.4, 2.6], "isotopically_pure_conductivity_W_per_m_K": 2.4, "conductivity_in_100_nm_grains_W_per_m_K": 1.9, "conductivity_by_axis_within_one_100_nm_grain_W_per_m_K": {"a": 2.0, "b": 1.9, "c": 1.8}, "frequency_below_which_heat_is_carried_in_100_nm_grains_cm-1": {"50%": 58, "90%": 220}, "percent_of_heat_by_the_lowest_three_branches_in_100_nm_grains": 80, "lattice_thermal_diffusivity_mm2_per_s": 0.75, "isochoric_heat_capacity_MJ_per_m3_K": 3.15, "heat_carriers": {"median_free_path_nm": 25, "median_speed_km_per_s": 2.9, "median_lifetime_ps": 7.1, "percent_of_heat_capacity_that_carries_half_the_heat": 0.31}, "frequency_below_which_heat_is_carried_cm-1": {"50%": 48, "90%": 175}, "percent_of_heat_by_frequency_cm-1": {"0 to 50": 53, "50 to 100": 32, "100 to 150": 3, "150 to 200": 3, "200 to 250": 2, "250 to 300": 1, "300 to 350": 1, "over 350": 4}, "percent_of_heat_by_branch": {"1": 23, "2": 30, "3": 32, "4": 1, "5": 2, "6": 2, "7 to 30": 10}, "modes_that_carry_the_most_heat": [{"branch": 3, "at": "q = (1/11, −1/11, 0)", "equivalent_wavevectors": 2, "frequency_cm-1": 43, "speed_km_per_s": 6.1, "lifetime_ps": 17, "percent_of_heat": 3.9}, {"branch": 3, "at": "q = (1/11, 0, 0)", "equivalent_wavevectors": 2, "frequency_cm-1": 44, "speed_km_per_s": 6.3, "lifetime_ps": 16, "percent_of_heat": 3.7}, {"branch": 3, "at": "q = (0, 1/11, −1/9)", "equivalent_wavevectors": 2, "frequency_cm-1": 44, "speed_km_per_s": 5.8, "lifetime_ps": 16, "percent_of_heat": 3.4}, {"branch": 3, "at": "q = (0, 0, 1/9)", "equivalent_wavevectors": 2, "frequency_cm-1": 42, "speed_km_per_s": 5.3, "lifetime_ps": 17, "percent_of_heat": 3.0}, {"branch": 2, "at": "q = (0, 1/11, 0)", "equivalent_wavevectors": 2, "frequency_cm-1": 25, "speed_km_per_s": 3.3, "lifetime_ps": 33, "percent_of_heat": 2.1}, {"branch": 3, "at": "q = (0, 1/11, 0)", "equivalent_wavevectors": 2, "frequency_cm-1": 44, "speed_km_per_s": 5.8, "lifetime_ps": 9.4, "percent_of_heat": 1.8}, {"branch": 2, "at": "q = (1/11, 0, −1/9)", "equivalent_wavevectors": 2, "frequency_cm-1": 27, "speed_km_per_s": 3.2, "lifetime_ps": 28, "percent_of_heat": 1.6}, {"branch": 1, "at": "q = (0, 1/11, 0)", "equivalent_wavevectors": 2, "frequency_cm-1": 22, "speed_km_per_s": 3.3, "lifetime_ps": 24, "percent_of_heat": 1.5}], "heat_capacity_weighted_anharmonic_linewidth_percent_of_frequency": 5.7, "cubic_forces_at_classical_thermal_displacements_percent_of_harmonic": 23, "four_phonon_percent_of_heat_carrying_phonons_scattering": 10, "tunnelling_percent_of_conductivity": 23}, "structure": {"cell": {"a": 5.412, "b": 5.415, "c": 5.744, "alpha": 116.78, "beta": 91.15, "gamma": 119.84}, "sites": [["La", "1a", 0, 0, 0], ["Fe", "1a", 0.2243, 0.4511, 0.6675], ["Fe", "1a", 0.7428, 0.4782, 0.1989], ["Sn", "1a", 0.5261, 0.0558, 0.572], ["O", "1a", 0.1273, 0.5861, 0.397], ["O", "1a", 0.3912, 0.3307, 0.8762], ["O", "1a", 0.4425, 0.2806, 0.4021], ["O", "1a", 0.5481, 0.9327, 0.8683], ["O", "1a", 0.8255, 0.967, 0.4013], ["O", "1a", 0.9435, 0.4932, 0.8649]], "relaxed_in": "r²SCAN+U (U = 2.5 eV on Fe)", "starting_structure": "a calculated one from the Alexandria database"}, "ground_state": {"method": "r²SCAN+U", "program": "dft", "energy_above_hull_meV_per_atom": 86, "magnetic_order": "ferrimagnetic"}, "notes_on_the_results": {"notes": ["Those differ slightly, which adds to the error of any difference between the runs, and can by itself fail a check.", "The direction of the lowest principal value lies 8° from the normal to a and b.", "The conductivity would be 9% higher without four-phonon scattering, and unchanged in the relaxation-time approximation.", "Our own correction for the longest sound waves, which phono3py's mesh samples poorly, gives 14% of the conductivity.", "The grains' walls are taken to scatter every phonon. The conductivity in grains includes 0.55 W/(m K) of tunnelling, which was calculated again with the walls' scattering added to the modes' widths. The values by axis within one grain include tunnelling.", "Tunnelling isn't calculated again for the mean values without four-phonon scattering and with one isotope of each element, but is held at 0.55 W/(m K).", "By the fitted force constants, the lowest optical mode at Γ is 123 cm⁻¹, with 59% of its kinetic energy on La, 20% on Sn and 14% on Fe (13% on Fe2); and the lowest mode of the waves that double the cell, at q = (1/2, 1/2, 0), is 53 cm⁻¹, with 53% of its kinetic energy on La, 22% on O, 14% on Fe and 11% on Sn. A mode can be low because its atoms are heavy, so these shares needn't show which atom is held most loosely.", "At 600 K its phonons are strongly damped. Heat then also shifts their frequencies, which is left out, and can change the value by a third or more.", "A separate calculation of its harmonic spectrum, by frozen waves, found no imaginary mode at its own wavevectors.", "The remaining notes are on the crystal's structure and ground state.", "The lowest calculated mixture of competing phases rests on the fitted energy of Fe, with which that metal's compounds are usually off by 0.1 eV for each of its atoms, and seldom by over 0.3. Alloys and other metal-rich compounds of Fe are left out in r²SCAN+U, and one of them might lower the mixture."]}, "run_times": {"this_property": ["Drawing of randomly displaced supercells: 3 s on 4 vCPUs (AMD EPYC).", "r²SCAN+U single point, 268 runs (spin-polarised): from 13 s (30 atoms, 18 k-points) to 3.8 min (50 atoms, 12 k-points) on 16 vCPUs, summing to 4.6 h.", "r²SCAN+U single point, 30 runs (30 atoms, 12 k-points, spin-polarised): 73 s to 3.4 min each on 4 vCPUs (Intel Xeon), summing to 59 min.", "r²SCAN+U single point, 2 runs (spin-polarised): 8.2 min (40 atoms, 12 k-points) and 18 min (50 atoms, 9 k-points) on 16 vCPUs (Intel Xeon).", "PBEsol+U single point, 4 runs (10 atoms, spin-polarised): from 14 s (48 k-points, light settings) to 33 s (100 k-points) on 4 vCPUs (Intel Xeon), summing to 90 s.", "PBEsol+U search for the lowest filling of the orbitals, 2 runs (10 atoms, 3×3×3 k-mesh, spin-polarised, light settings): 15 to 70 s each on 4 vCPUs (Intel Xeon).", "PBEsol+U relaxation, 2 runs (10 atoms, spin-polarised): 20 s (7×7×7 k-mesh, 2 steps) and 29 s (100 k-points, 8 steps) on 16 vCPUs.", "PBEsol+U single point with band energies, 2 runs (10 atoms, 7×7×7 k-mesh, spin-polarised): 32 s (bands at 29 k-points) and 56 s (bands at 260 k-points) on 16 vCPUs (Intel Xeon).", "PBEsol+U DFPT permittivity and Born charges with their ground state (10 atoms, 5×5×5 k-mesh, 6×6×6 k-mesh for the field's response in a reduced basis, 640-point k-mesh for the sum of the electric susceptibility, spin-polarised): 5.4 min on 16 vCPUs (Intel Xeon).", "phono3py and FourPhonon, phonon Boltzmann transport with three-phonon scattering and randomly sampled four-phonon processes, after a fit of force constants to given forces (10 atoms, 1,089 three-phonon q-points): 17 min on 16 vCPUs (AMD EPYC).", "Together these used 91 vCPU-hours."]}}